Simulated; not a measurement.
{"formula": "NiFe2O4", "space_group": "Imma", "property": "the band gap in LAK, TASK, mTASK or HLE17, semilocal stand-ins for a hybrid", "method": {"name": "a meta-GGA made for gaps, starting from the crystal as relaxed in r²SCAN+U (U = 2.4 eV on Ni and 2.5 eV on Fe)", "program": "VASP 6.6.1", "settings": {"functional": "mTASK"}, "run_in": "mTASK", "in_general": "Each meta-GGA is self-consistent on the ground state's structure and magnetic order, without spin–orbit coupling. Against measured gaps, our mean signed errors for s–p semiconductors and for insulators over 4.5 eV were: TASK +0.1 and −0.5 eV, mTASK +0.4 and +0.5, LAK −0.2 and −2.4, HLE17 −0.3 and −1.7, and r²SCAN −0.6 and −2.5. All were low for oxides with empty d shells, and TASK averaged −0.7 in oxides and fluorides. VASP gives the levels, and our own scripts find the band edges. Any check in GPAW calls Libxc through a wrapper of our own for LAK and HLE17, and makes some of its PAW files afresh.", "caveats": ["The real crystal is a cubic inverse spinel, with Ni and Fe mixed on the octahedral sites. This is an ordered model of it, in Imma, whose a and b axes lie at 45° to the cube's."]}, "values": {"band_gap_in_mTASK_in_eV": 1.65, "excess_of_the_least_direct_gap_over_the_band_gap_in_mTASK_in_eV": 0.05}, "structure": {"cell": {"a": 5.931, "b": 5.904, "c": 8.333}, "sites": [["Ni", "4a", 0, 0, 0], ["Fe", "4c", 0.25, 0.25, 0.25], ["Fe", "4e", 0, 0.25, 0.6211], ["O", "8h", 0, 0.0145, 0.2481], ["O", "8i", 0.2411, 0.25, 0.0095]], "relaxed_in": "r²SCAN+U (U = 2.4 eV on Ni and 2.5 eV on Fe)", "starting_structure": "a calculated one from the Materials Project"}, "notes_on_the_results": {"notes": ["Band gap in mTASK, by VASP, on the structure and in the magnetic order that r²SCAN+U gave: 1.65 eV, indirect, from the zone-boundary point k = (0, 0, 1) to Γ. Both edges belong to the minority spin. The least direct gap within one spin is 1.69 eV, at the zone-boundary point k = (0, 0, 1). Here k is in the reciprocal axes of the conventional cell.", "Band gap in r²SCAN+U itself, by our DFT code in the ground state: 1.70 eV, from the top of the valence bands at Γ in the majority spin to the bottom of the conduction bands at Γ in the other.", "Moments within atomic spheres in mTASK: Ni 1.67 μB (r²SCAN+U has 1.64), Fe 3.81 to 4.03 μB (r²SCAN+U has 3.73 to 3.96)."]}, "run_times": {"this_calculation": ["VASP, mTASK ground state and band-edge search, including its r²SCAN start (14 atoms, 4×4×4 k-mesh, spin-polarised): 22 min on 16 vCPUs (AMD EPYC)."]}}